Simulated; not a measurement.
{"formula": "Li2NpSe3", "space_group": "Cmmm", "property": "refractive index and optical absorption", "method": {"name": "r²SCAN by independent particles, moved to HSE06's gap, without excitons, local fields, phonons or spin–orbit coupling", "program": "dft", "known_error": "We have no test on magnets, and in our tests on 54 other crystals with direct gaps over 1.2 eV, it missed the refractive index measured below the gap by 3% on average."}, "notes": ["Spin–orbit coupling, which is left out, splits a partly filled f shell, and may change the gap and this spectrum markedly.", "The onsets share the error of HSE06's gap. We have no test on such magnets, and in our tests on four magnetic dioxides of actinides HSE06 missed the measured gap by 0.3 eV on average.", "The remaining notes are on the crystal's structure and ground state.", "A partly filled 5f shell has several states in r²SCAN, and a calculation can end in one that is up to 0.1 eV per atom above the lowest, with another gap and another ranking of the magnetic orders.", "The ground state's moments on neptunium are the spins alone, without the orbital moments that spin–orbit coupling brings. The real moments on neptunium, and their order, may be quite different, or they may vanish.", "r²SCAN puts the filled 5f levels of neptunium too high and the empty ones too low, so the real gap may be much wider than r²SCAN's.", "r²SCAN can choose the wrong magnetic order, or give one to a crystal that really has none."], "caution": "Some of these results are doubtful; see the notes after them.", "structure": {"cell": {"a": 5.666, "b": 12.508, "c": 4.189}, "sites": [["Li", "4i", 0, 0.1388, 0], ["Np", "2c", 0.5, 0, 0.5], ["Se", "2d", 0, 0, 0.5], ["Se", "4i", 0, 0.3502, 0]], "relaxed_in": "r²SCAN", "starting_structure": "a calculated one, made by putting other elements into a structure from the Materials Project or the Crystallography Open Database and relaxing it with the learned potential PET-OMat"}, "values": {"refractive_index_at_long_wavelengths": 2.43, "electronic_permittivity": 5.91, "refractive_index_at_589_nm": 2.76, "refractive_index_at_589_nm_by_polarisation": {"along a": 2.88, "along b": 2.56, "along c": 2.84}, "birefringence_at_long_wavelengths": 0.186, "birefringence_at_589_nm": 0.33, "abbe_number": null, "onset_of_direct_absorption_at_1_per_μm_eV": 1.97, "onset_above_band_gap_eV": 0.28, "onset_of_direct_absorption_at_10_per_μm_eV": 2.54, "direct_absorption_at_589_nm_per_μm": 3.2, "efficiency_of_an_ideal_solar_cell_0.5_μm_thick_by_direct_absorption_percent": 21.0}, "ground_state": {"method": "r²SCAN", "program": "dft", "energy_above_hull_meV_per_atom": 14, "magnetic_order": "antiferromagnetic"}, "notes_on_the_results": {"notes": ["Every transition is moved up by 1.05 eV, which makes the least direct gap 1.79 eV, as in HSE06. The band gap in HSE06 is 1.69 eV, and without phonons nothing is absorbed between the two.", "The transition across r²SCAN's least direct gap is forbidden or nearly so: its Kane energy 2|p|²/m is under 0.01 eV. The first transition at that point whose mean Kane energy is 1 eV or more lies 2.14 eV higher.", "Some polarisation reaches 1 per μm at 1.96 eV, and at 2.05 eV all of them do, a spread of 0.10 eV. By axis, it is first reached at 1.96 eV along a, 1.98 eV along b and 1.99 eV along c.", "Up to 9 eV, the mean ε₂, smoothed by 0.1 eV, has peaks of 6.0 at 5.1 eV and 7.6 at 8.0 eV.", "Light of 589 nm lies above the direct gap, so the index there is the real part of a complex one, which we haven't tested and which can change fast with the wavelength. The mean index rises by 0.0775 from 656 to 486 nm, for an Abbe number of 22.8, which doesn't count, since the crystal absorbs at or near those wavelengths.", "Sunlight (AM1.5G) offers 22.8 mA/cm² above the band gap of 1.69 eV, of which a film 500 nm thick on a mirror, with no reflection at its front, absorbs 16.5 by direct transitions. With only the radiative loss of a perfect absorber with that gap, a film's efficiency would be 21.0%. That is as uncertain as the absorption near the edge.", "The shift exceeds the gap that it corrects, so the strength of the absorption near the edge is uncertain. Where that absorption is strong, the index is uncertain too, even at long wavelengths. In a magnet one shift for all transitions is crude, and those within an ion's own shell, which colour many such crystals, are missing. With Np, spin–orbit coupling could lower the edge by anything from almost nothing to about 1.2 eV, and no value from this spectrum is corrected for that. If p, d or f levels of Np form a band edge, spin–orbit coupling mixes them, which can brighten a weak or forbidden transition, though not one that parity forbids, and can shrink the spread between polarisations. r²SCAN misplaces the f levels of Np, so the transitions from or to them are unreliable.", "The order of its spins splits polarisations that the given structure makes alike, so the spread of the onsets is unsure, and the birefringence may owe something to that order.", "The remaining notes are on the crystal's structure and ground state.", "The crystal lies 14 meV per atom above another structure of this formula, one from Alexandria in space group Fddd."]}, "run_times": {"this_property": ["HSE06 single point with band energies, 2 runs (12 atoms, 30 k-points, bands at 8 k-points, spin-polarised): 7.1 to 29 min each on 16 vCPUs.", "PBEsol+U single point, 2 runs (12 atoms, 12 k-points, spin-polarised): 24 to 70 s each on 4 vCPUs (AMD EPYC).", "PBEsol+U search for the lowest filling of the orbitals (12 atoms, 12 k-points, spin-polarised, light settings): 8.2 min on 4 vCPUs (AMD EPYC).", "r²SCAN single point with independent-particle optics, 2 runs (12 atoms, 140 k-points, spin-polarised): 2.8 min (1 k-point for the optics, 43 empty bands) and 11 min (79 empty bands, k·p interpolation between the k-points) on 16 vCPUs (AMD EPYC).", "Together these used 14 vCPU-hours."]}}